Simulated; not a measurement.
{"formula": "Dy2OS2", "space_group": "P2_1/c", "property": "point defect", "of": {"defect": "N on S's site", "site": ["S", "4e", 0.4236, 0.2229, 0.4697]}, "method": {"name": "r²SCAN supercell at one k-point, searched from several starting structures in PBEsol, relaxed in VASP, given its energies by single points in our DFT code, corrected for its size, and set against HSE06's band edges", "program": "VASP 6.6.1 for the supercells' structures, with our DFT code for their energies, our DFT code for the band edges and the permittivity, and pydefect 0.10.1 for the correction", "known_error": "Twenty-four acceptors' levels were 0.26 eV from measured ones on average, and mostly too deep; formation energies were 0.5 eV off for Schottky and Frenkel pairs, nearly all in halides, and a like calculation of neutral oxygen vacancies was 0.8 eV off. All those tests but the oxygen vacancies' had VASP's energies for the supercells, and not our DFT code's. The cells weren't relaxed again in our DFT code, which would usually change the energies only slightly. A capture's relaxation and emission peak are more sensitive to that."}, "notes": ["Aligned by the mean electrostatic potential, HSE06's valence-band top lies 0.41 eV below r²SCAN's, and its conduction-band bottom 0.18 eV above r²SCAN's, whose gap is 2.96 eV with the supercell's settings. The 4f electrons of Dy are held in the core, so any band edge, level or trapping that they would bring is left out. Unless it is said below, a deep level stays put while those edges move, so its depth changes by that edge's shift.", "N₂ and O₂ are taken as no richer than at 1000 K and 1 bar, and all else is at 0 K.", "The remaining notes are on the crystal's structure and ground state.", "Dy is calculated as trivalent, with its 4f electrons held in the core, so their moment and levels are left out. Its PAW file is pslibrary's, regenerated with an added f projector that was set by agreement with VASP.", "The gap in r²SCAN is usually too narrow, but the 4f levels that are left out, above all Pr's and Tb's, can really lie inside a wide gap, and make the real one narrower still."], "structure": {"cell": {"a": 8.256, "b": 6.879, "c": 6.849, "beta": 99.44}, "sites": [["Dy", "4e", 0.0763, 0.1434, 0.3218], ["Dy", "4e", 0.3613, 0.5539, 0.2497], ["O", "4e", 0.1166, 0.0871, 0.6498], ["S", "4e", 0.1801, 0.6344, 0.5754], ["S", "4e", 0.4236, 0.2229, 0.4697]], "relaxed_in": "r²SCAN", "starting_structure": "a measured one from the Crystallography Open Database"}, "values": {"host_band_gap_eV": 3.54, "stable_charges": null, "transition_levels": [{"charges": "+3/+2", "above_valence_band_eV": null, "below_conduction_band_eV": null}, {"charges": "+2/+1", "above_valence_band_eV": null, "below_conduction_band_eV": null}, {"charges": "+1/-1", "above_valence_band_eV": 1.4, "below_conduction_band_eV": 2.15}], "formation_energy_with_fermi_level_at_valence_band_top_eV": {"+3": null, "+2": 0.59, "+1": null, "0": 2.8, "-1": 3.85}, "formation_energy_with_fermi_level_in_mid_gap_eV": 2.08, "growth_for_these_energies": {"favours_the_defect": "most", "chemical_potentials_from_elements_at_0_K_eV": {"N": -1.03, "S": -1.95}, "in_equilibrium_with": ["the phases into which the crystal would decompose, in its place", "N₂ gas at 1000 K and 1 bar", "solid Dy₂S₃ (structure by analogy)", "solid Dy₄N₂S₃ (structure by analogy)"]}, "unpaired_electrons": {"+3": null, "+2": 1, "+1": null, "-1": 0}, "capture_of_a_carrier": {"charge_before": 0, "captures": "electron", "zero_phonon_line_eV": 2.49, "relaxation_energy_eV": null, "mean_phonon_energy_meV": null, "huang_rhys_factor": null, "classical_barrier_to_nonradiative_capture_eV": null, "emission_peak_if_radiative_eV": null, "emission_width_at_300_K_eV": null}}, "ground_state": {"method": "r²SCAN", "program": "our DFT code", "energy_above_hull_meV_per_atom": 9, "magnetic_order_without_4f_moments": "none"}, "notes_on_the_results": {"notes": ["Charges from +3 to −1 were calculated, in a supercell of 60 atoms whose images lie 9.7 Å apart. There, at one mean-value k-point, away from Γ, VASP relaxed 18 defect structures with PBEsol, and then, with r²SCAN, the best at each charge that the defect held. A relaxation stops, often at its first step in the second functional, once it is predicted to gain under 4 meV more in the first or 8 meV in the second, and that gain is counted. One that runs out of steps may have up to 50 meV left. The size correction (after Kumagai and Oba) uses a static permittivity of 15.8 to 16.8 by axis. Of two sites it is on the one that is lowest at a charge of −1, by 0.13 eV in PBEsol. Its other charges were started only there, and on another site its levels may differ.", "The formation energies and levels are from single points in our DFT code with r²SCAN, at the same k-point, on the structures that VASP relaxed: the perfect cell's and the defect's at charges of +3, +2, +1, 0 and −1. The elements' energies are our DFT code's too, as the chemical potentials are. The structures, the spins, the orbitals that decide which states count and the relaxation that follows a capture are VASP's. So are r²SCAN's own gap and band edges above. Our DFT code holds the 4f electrons of Dy in the core too, with an f projector that was set by agreement with VASP.", "The level (+1/−1) takes more than one electron at once (negative U), and there the charge 0 lies 0.35 eV higher.", "At a charge of −1, it has 4 Dy at 2.33 to 2.40 Å, 2 O at 3.26 to 3.51 Å and 1 S at 3.40 Å, where S had 5 Dy at 2.73 to 2.93 Å, 2 O at 3.14 to 3.33 Å and 1 S at 3.32 Å (of which 1 Dy is now 3.39 Å away), and lies 0.3 Å off the site. At a charge of +1, it has 1 S at 1.77 Å and 3 Dy at 2.32 to 2.36 Å, where S had 5 Dy at 2.73 to 2.93 Å, 2 O at 3.14 to 3.33 Å and 1 S at 3.32 Å (of which 2 Dy are now 4.31 to 4.58 Å away, 2 O are now 3.98 to 4.61 Å away and 1 S is now 3.68 Å away), and lies 1.6 Å off the site. At a charge of +2, with one unpaired electron and 73% of the atoms' spin on one N and one S, it has 1 S at 1.67 Å and 3 Dy at 2.39 to 2.52 Å, where S had 5 Dy at 2.73 to 2.93 Å, 2 O at 3.14 to 3.33 Å and 1 S at 3.32 Å (of which 2 Dy are now 4.29 to 4.59 Å away, 2 O are now 4.01 to 4.62 Å away and 1 S is now 3.60 Å away), and lies 1.6 Å off the site. At a charge of +3, it has 2 S at 1.78 to 1.80 Å and 2 Dy at 2.27 to 2.33 Å, where S had 5 Dy at 2.73 to 2.93 Å, 2 O at 3.14 to 3.33 Å and 1 S at 3.32 Å (of which 3 Dy are now 4.28 to 4.68 Å away, 2 O are now 3.54 to 4.11 Å away and 1 S is now 5.15 Å away), and lies 2.3 Å off the site.", "These energies put the crystal 9 meV per atom above its competing phases of other formulas, which is within the functional's error, so it is taken as level with them, which narrows the chemical potentials' range or fixes them.", "At a charge of 0 the defect can capture an electron from the conduction-band bottom, which frees 2.49 eV. The energy that the atoms then give to phonons is too sensitive to the small forces that were left on the initial structure, so it isn't given, and nor is what follows from it. Any error in HSE06's gap passes into these energies. This capture is at the level (0/−1), 1.05 eV above the valence-band top and 2.49 eV below the conduction-band bottom. That isn't among the levels above, since the state at a charge of 0 misses being stable by 0.35 eV where it comes nearest. In that state, with one unpaired electron and 71% of the atoms' spin on one N, it has 3 Dy at 2.28 to 2.34 Å and 2 S at 2.76 to 3.49 Å, where S had 5 Dy at 2.73 to 2.93 Å, 2 O at 3.14 to 3.33 Å and 1 S at 3.32 Å (of which 2 Dy are now 3.57 to 3.81 Å away and 2 O are now 3.56 to 3.77 Å away), and lies 0.8 Å off the site.", "At a charge of +3 it has moved so far that it is really an interstitial beside a vacancy. Only the nearest neighbours are listed, so longer bonds may be left out. HSE06 often makes so wide a gap too narrow, by a few tenths of an eV or, in the widest, by over 2 eV, so levels may lie further from one edge or both than is given, and one just inside the true gap may be missed. The edges' error also passes into the formation energies of charged states, and of those with a shallow or localised carrier.", "With two or more holes, this defect may have a lower structure than the search found, since the atoms around it can then bond or move in more ways than were tried. So the values that this is likeliest to change aren't given, and the others are for the structures that were found."]}, "run_times": {"this_property": ["Our DFT code, r²SCAN single point (20 atoms, 30 k-points): 12 s on 4 vCPUs (AMD EPYC).", "Our DFT code, HSE06 single point with band energies (20 atoms, 30 k-points, bands at 1 k-point): 2.5 min on 16 vCPUs (AMD EPYC).", "Our DFT code, r²SCAN single point with band energies (20 atoms, 54 k-points, bands at 4 k-points): 19 s on 4 vCPUs (AMD EPYC).", "Our DFT code, r²SCAN DFPT Γ-point phonons, permittivity and Born charges with their ground state (20 atoms, 30 k-points, 288-point k-mesh for the field's response in a reduced basis): 11 min on 16 vCPUs (AMD EPYC).", "pydefect, finite-size charge corrections, 21 runs: 2 to 3 s each on 4 vCPUs (AMD EPYC), summing to 56 s.", "Our DFT code, r²SCAN single point, 6 runs (60 atoms, 1 k-point): from 30 s to 69 s (spin-polarised, charged cell) on 16 vCPUs (Intel Xeon), summing to 4.8 min.", "Its runs, timed or not, include those on the perfect crystal, and any on an element, but not those behind its hull of competing phases."]}}